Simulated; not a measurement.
{"formula": "YMgAlGe2", "space_group": "P3m1", "property": "orbital make-up of the electronic states", "method": {"name": "r²SCAN, with Löwdin's projections of the states", "program": "our DFT code", "known_error": "In our tests on 61 crystals, our DFT code and VASP agreed within 0.05 eV on a centre and 1 point on a share nine times in ten, but another choice of orbitals often changes a share by 10 to 60% of itself, and typically moves a centre by 0.1 eV, or by 0.3 for an early metal's d and 0.7 for a metal's p."}, "notes": ["Our DFT code projects the states on free atoms' orbitals, made orthogonal by Löwdin's method, and our own script averages over energy, so counts and shares are approximate.", "A shell's centre is the mean energy of the middle 80% of its filled states, over all its element's atoms, and its marks are the means around their 10% and 90% points. Its count includes its share of the bonds, so a formally empty shell has one too.", "Energies are from the Fermi level, and states are counted down to −17 eV. A shell may have gaps between its marks, so its centre is a mean and needn't be a level. Weight in a distant band can pull a mark far out, and the centre too.", "Densities of states are of both spins, and are converged to about 5%, except beside narrow peaks and in dips. Those at the Fermi level are averaged over about 0.1 eV, so beside a steep edge they take in its tail.", "The rest of the states lies in shells that aren't named, such as most elements' outer s, or in no orbital, as between the atoms. Most metals' empty p shells aren't projected on, so their neighbours' counts and shares take in part of that weight.", "The d shell of Y is wide enough to take in part of the neighbours' states, so its weight in the filled states and at the Fermi level can be too high."], "structure": {"cell": {"a": 4.263, "c": 6.914}, "sites": [["Y", "1a", 0, 0, 0], ["Mg", "1b", "1/3", "2/3", 0.3571], ["Al", "1c", "2/3", "1/3", 0.6202], ["Ge", "1b", "1/3", "2/3", 0.7494], ["Ge", "1c", "2/3", "1/3", 0.2396]], "relaxed_in": "r²SCAN", "starting_structure": "a calculated one from the Materials Project"}, "values": {"filled_shells": {"Y 4d": {"electrons_per_atom": 2.0, "centre_eV": -2.88, "lower_mark_eV": -7.9, "upper_mark_eV": -1.1}, "Al 3p": {"electrons_per_atom": 2.0, "centre_eV": -4.47, "lower_mark_eV": -9.5, "upper_mark_eV": -1.9}, "Ge 4s": {"electrons_per_atom": 1.4, "centre_eV": -8.98, "lower_mark_eV": -10.3, "upper_mark_eV": -5.2}, "Ge 4p": {"electrons_per_atom": 3.6, "centre_eV": -2.69, "lower_mark_eV": -5.1, "upper_mark_eV": -1.1}}, "states_at_the_fermi_level_per_eV_per_atom": 0.13, "mean_states_per_eV_per_atom_in_ranges_from_the_fermi_level": {"−1.5 to 0 eV": 0.28, "−0.3 to 0 eV": 0.062, "0 to 0.3 eV": 0.17, "0 to 1.5 eV": 0.3}, "shares_at_the_fermi_level_percent": {"Y 4d": 40, "Ge 4p": 32, "Al 3p": 8, "Ge 4s": 3, "the rest": 16}, "states_at_the_fermi_level_per_eV_per_atom_of_its_element": {"Y 4d": 0.25, "Al 3p": 0.052, "Ge 4s": 0.011, "Ge 4p": 0.1}}, "ground_state": {"method": "r²SCAN", "program": "our DFT code", "energy_above_hull_meV_per_atom": 0, "magnetic_order": "none"}, "notes_on_the_results": {"notes": ["Within 1.5 eV of the Fermi level the density of states, per eV and atom and averaged over about 0.1 eV, is highest (0.67) at the lower end of that range. Within 1.5 eV of the Fermi level it is lowest (0.057) at −0.15 eV."]}, "run_times": {"this_property": ["Our DFT code, r²SCAN single point with density of states (5 atoms, 500 k-points, 3,240-point k-mesh for the density of states): 43 s on 4 vCPUs (AMD EPYC)."]}}